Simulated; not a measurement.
{"formula": "Pd4Zn", "space_group": "R-3m", "property": "orbital make-up of the electronic states", "method": {"name": "r²SCAN, with Löwdin's projections of the states", "program": "our DFT code", "known_error": "In our tests on 61 crystals, our DFT code and VASP agreed within 0.05 eV on a centre and 1 point on a share nine times in ten, but another choice of orbitals often changes a share by 10 to 60% of itself, and typically moves a centre by 0.1 eV, or by 0.3 for an early metal's d and 0.7 for a metal's p."}, "notes": ["Our DFT code projects the states on free atoms' orbitals, made orthogonal by Löwdin's method, and our own script averages over energy, so counts and shares are approximate.", "A shell's centre is the mean energy of the middle 80% of its filled states, over all its element's atoms, and its marks are the means around their 10% and 90% points. Its count includes its share of the bonds, so a formally empty shell has one too.", "In our tests against measurement (in arXiv:1505.05245 and arXiv:2007.11150), r²SCAN put the d states of Zn and Cd 1.6 to 3.2 eV too high.", "Energies are from the Fermi level, and states are counted down to −12 eV, or −17 for Zn 3d. A shell may have gaps between its marks, so its centre is a mean and needn't be a level. Weight in a distant band can pull a mark far out, and the centre too.", "Densities of states are of both spins, and are converged to about 5%, except beside narrow peaks and in dips. Those at the Fermi level are averaged over about 0.1 eV, so beside a steep edge they take in its tail.", "The rest of the states lies in shells that aren't named, such as most elements' outer s, or in no orbital, as between the atoms. Most metals' empty p shells aren't projected on, so their neighbours' counts and shares take in part of that weight."], "caution": "The crystal's structure or ground state is in some doubt; see the notes after the results.", "structure": {"cell": {"a": 2.788, "c": 32.629}, "sites": [["Pd", "6c", 0, 0, 0.2014], ["Pd", "6c", 0, 0, 0.3951], ["Zn", "3a", 0, 0, 0]], "relaxed_in": "r²SCAN", "starting_structure": "a calculated one from the Materials Project"}, "values": {"filled_shells": {"Pd 4d": {"electrons_per_atom": 9.4, "centre_eV": -2.55, "lower_mark_eV": -4.5, "upper_mark_eV": -0.6}, "Zn 3d": {"electrons_per_atom": 10.0, "centre_eV": -7.37, "lower_mark_eV": -7.8, "upper_mark_eV": -6.6}}, "states_at_the_fermi_level_per_eV_per_atom": 0.72, "mean_states_per_eV_per_atom_in_ranges_from_the_fermi_level": {"−1.5 to 0 eV": 1.47, "−0.3 to 0 eV": 1.26, "0 to 0.3 eV": 0.63, "0 to 1.5 eV": 0.37}, "shares_at_the_fermi_level_percent": {"Pd 4d": 87, "the rest": 13}, "states_at_the_fermi_level_per_eV_per_atom_of_its_element": {"Pd 4d": 0.78, "Zn 3d": 0.007}}, "ground_state": {"method": "r²SCAN", "program": "our DFT code", "energy_above_hull_meV_per_atom": 77, "magnetic_order": "antiferromagnetic", "kind_of_order_is_decided_in_this_method": false}, "notes_on_the_results": {"notes": ["Within 1.5 eV of the Fermi level the density of states, per eV and atom and averaged over about 0.1 eV, is highest (1.81) at −1.40 eV. Within 1.5 eV of the Fermi level it is lowest (0.28) at the upper end of that range.", "The remaining notes are on the crystal's structure and ground state.", "The magnetic order is undecided, since the lowest states are too close to rank with confidence. DFT often gives a metal weak moments that the real one lacks, so this one's may not be real."]}, "run_times": {"this_property": ["Our DFT code, r²SCAN single point with density of states (10 atoms, 15×15×15 k-mesh, 27×27×27 k-mesh for the density of states, spin-polarised): 5.8 min on 16 vCPUs (Intel Xeon)."]}}